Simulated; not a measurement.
{"material": "amorphous SiO₂/largely crystalline HfO₂ with an oxide layer of 50% Lu and 50% P", "family": "dipole layers between amorphous silica and largely crystalline hafnia", "design": {"dopant": "P", "codopant": "Lu", "share": 50}, "added_cations_1e14_per_cm2": {"Lu": 3.63, "P": 3.63}, "method": "Learned potentials made this structure. NEP89 quenched the two films, and PET-MAD relaxed them, and then, with every mass set to 25 u, melted the middle of the stack at 5000 K, held it at 3200 K for 4.5 ps, cooled it to 1400 K in 9 ps and then to 100 K, and relaxed it. r²SCAN at 500 eV (PAW, Γ point, dipole correction) then relaxed it for up to 12 steps, towards 0.12 eV/Å. Atoms tagged 0 stayed where the potentials put them, and those tagged 2 moved as one body. The undoped stacks' and crystalline oxides' values were calculated beforehand in the DFT code, with the same PAW files. A threshold shift is the vacuum step of a blank, which is the same stack with a layer of HfO₂, less this stack's. In trials with P alone, no chain of bonds joined the silica to the hafnia in 3 of 16 cells. The shift of such a cell is that of two separate faces with the oxide between them, and not of a bonded gate stack.", "check_against_measurements": "This method missed its check: for six elements, differences between mean shifts were 0.32 V off, where 0.25 was allowed and predicting no change gives 0.44. That supports a large change's direction, and not its size. The other quantities are unchecked. No measured shift was compared for Lu. No measured shift was compared for P.", "limits": "There is no silicon channel, gate metal or fixed charge, and the layer was put at the interface by hand. The potentials have no explicit long-range electrostatics. PET-MAD's energies favour large dipoles more than r²SCAN's do, so it probably exaggerates differences between layers. The slab's free faces can set its gap. The melt's height is fixed by an assumed volume for each oxide, which the added thickness mostly repeats.", "note": "This is one small glass. Its step scatters from glass to glass by 0.6 to 1.2 V, depending on the layer, so only the mean of many is a prediction. A state's shares are as the DFT code divides it among the atoms, and another division would give other shares.", "zero_of_the_shifts": "The blank only adds HfO₂ to HfO₂, which should shift nothing, yet its vacuum step lies 0.26 ± 0.05 V from that of the stack with no layer, for an unknown cause. So the zero of these shifts is unsure by about that much, and those from the blank were mostly more negative than the measured ones.", "threshold_shift_of_all_cells_V": {"mean": -0.295, "standard_error": 0.094, "cells": 126, "mean_from_the_stack_with_no_layer": -0.034}, "r2SCAN": {"vacuum_step_hafnia_less_silica_eV": -1.129, "slab_gap_eV": 4.489, "highest_filled_state_shares": {"O": 0.92, "Si": 0.03, "Hf": 0.0, "Lu": 0.05, "P": 0.0}, "lowest_empty_state_shares": {"O": 0.4, "Si": 0.0, "Hf": 0.58, "Lu": 0.01, "P": 0.01}, "threshold_shift_V": -0.286, "largest_force_left_eV_per_angstrom": 0.794, "dopants": {"Lu": {"effective_coordination_number": 5.1, "oxygen_bond_angstrom": 2.198, "share_of_its_oxygens_on_Si": 0.21, "share_of_its_oxygens_on_Hf": 0.58}, "P": {"effective_coordination_number": 3.96, "oxygen_bond_angstrom": 1.543, "share_of_its_oxygens_on_Si": 0.06, "share_of_its_oxygens_on_Hf": 0.69}}, "Si_O_Si_bridges": 45, "oxygens_on_one_Si": 6, "O_O_bonds": 0}, "structure_from_the_learned_potentials": {"cell_angstrom": [10.5, 10.5, 30.0], "elements": "O O O O O Si Si O Si Si Si O Si Si O O O Si O Si Si O O Si Si Si O O O O O Si O O O O O O O O Si O O O Si O O O O O O O O Si O O O Si Si O Si Si Si O Si O Si O O O O O Hf O O O Hf O Hf O O O O O O O Hf O O O Hf Hf O O O O Hf O O O O O O Hf Hf O Hf O Hf O O Hf O O Hf Hf O O Hf O Hf O Hf O Hf O Hf O O Hf O Hf O O Hf O O O O O O O Hf Hf Lu O P O O O P O P Lu P O O O O O Lu O Lu O O O O O", "tags": "101011000000111100101101001100010011001110100001010111001011010010110110211222221212112212212221212111111112222111222112211211122212121221211211111111111111111111111111", "positions_angstrom": [[9.99, 7.476, 10.986], [6.463, 9.793, 5.435], [8.326, 6.008, 12.375], [7.145, 3.904, 5.816], [5.846, 4.919, 12.435], [9.328, 0.802, 9.194], [5.062, 9.721, 6.273], [4.737, 3.018, 6.359], [2.286, 0.317, 6.353], [1.471, 7.931, 7.622], [6.609, 5.971, 8.708], [3.157, 4.156, 8.089], [2.122, 5.658, 11.973], [9.701, 5.936, 11.485], [1.234, 8.128, 9.186], [3.114, 4.485, 12.546], [5.326, 6.929, 8.334], [5.747, 4.28, 6.551], [2.471, 7.028, 12.652], [3.699, 2.698, 7.549], [0.35, 8.725, 10.382], [4.746, 2.694, 11.511], [3.79, 0.089, 5.717], [4.613, 3.904, 12.612], [8.681, 3.822, 6.384], [6.807, 9.943, 8.702], [9.876, 9.968, 9.96], [4.127, 9.155, 11.829], [4.597, 8.189, 6.164], [6.177, 4.528, 8.102], [0.676, 4.201, 8.728], [3.83, 2.111, 10.274], [8.748, 3.639, 8.004], [8.982, 10.395, 5.496], [0.518, 5.36, 12.239], [6.856, 5.798, 10.241], [1.889, 9.407, 7.064], [8.011, 6.479, 7.988], [9.746, 2.205, 9.92], [7.7, 0.752, 9.116], [2.15, 4.317, 9.349], [4.516, 2.015, 8.768], [3.78, 3.363, 16.387], [9.978, 0.842, 7.712], [9.97, 1.032, 6.096], [5.452, 10.163, 7.812], [8.366, 7.775, 5.673], [2.48, 3.006, 10.237], [2.732, 6.909, 7.37], [1.444, 9.337, 11.396], [0.962, 0.732, 5.489], [3.097, 0.438, 15.864], [3.258, 0.653, 10.591], [2.819, 10.132, 11.733], [9.45, 2.54, 5.737], [2.49, 1.681, 7.226], [6.059, 7.445, 11.985], [7.912, 9.303, 6.014], [5.756, 9.003, 11.774], [6.343, 9.402, 10.248], [9.066, 6.73, 6.728], [6.794, 6.052, 11.816], [4.341, 6.862, 7.024], [4.889, 5.607, 6.119], [6.013, 8.81, 14.714], [9.337, 5.275, 6.046], [9.736, 3.708, 9.276], [6.286, 9.611, 13.24], [0.046, 7.358, 7.058], [2.318, 5.597, 10.323], [9.333, 4.845, 10.338], [7.828, 9.237, 7.648], [9.637, 9.37, 23.025], [7.122, 6.825, 17.686], [4.819, 2.44, 18.586], [0.25, 0.62, 22.745], [6.968, 7.62, 24.116], [5.817, 2.37, 24.555], [4.377, 2.368, 23.035], [3.009, 9.361, 24.498], [9.391, 9.506, 20.868], [0.565, 5.87, 24.561], [9.685, 0.661, 18.907], [5.817, 5.873, 24.555], [1.577, 7.406, 15.813], [9.31, 2.38, 20.822], [6.969, 4.12, 24.121], [3.008, 5.865, 24.509], [4.249, 9.26, 20.938], [0.25, 4.118, 22.748], [9.634, 2.37, 23.028], [3.12, 7.531, 20.3], [2.972, 0.618, 22.55], [5.497, 4.118, 22.739], [3.008, 2.36, 24.514], [1.53, 3.966, 19.098], [9.636, 5.87, 23.024], [3.768, 2.374, 20.919], [0.565, 2.367, 24.565], [9.394, 2.778, 16.83], [4.499, 8.354, 14.791], [1.916, 6.938, 18.623], [1.826, 9.241, 20.307], [5.737, 9.366, 18.113], [0.147, 2.479, 18.433], [0.103, 2.857, 14.628], [0.37, 5.808, 19.489], [5.498, 7.616, 22.73], [4.38, 5.866, 23.034], [2.975, 7.606, 22.549], [8.256, 2.374, 24.493], [5.695, 5.815, 18.72], [7.018, 1.211, 18.432], [4.325, 5.882, 20.855], [1.717, 7.615, 24.134], [1.715, 4.115, 24.141], [8.225, 4.12, 22.536], [4.172, 0.004, 18.556], [3.213, 1.564, 17.378], [8.225, 0.624, 22.536], [6.966, 0.621, 24.118], [9.422, 5.803, 20.96], [3.187, 0.434, 20.42], [8.256, 9.371, 24.486], [3.089, 4.261, 20.373], [8.891, 4.685, 15.282], [0.209, 9.392, 19.199], [2.972, 4.108, 22.557], [0.566, 9.368, 24.562], [4.382, 9.366, 23.027], [6.293, 9.521, 16.202], [1.717, 0.616, 24.136], [9.555, 4.279, 18.968], [0.253, 7.621, 22.74], [8.178, 4.157, 20.42], [5.817, 9.37, 24.548], [8.257, 5.874, 24.488], [1.776, 5.865, 20.888], [8.227, 7.618, 22.533], [3.898, 4.967, 18.544], [4.763, 7.668, 18.763], [5.495, 0.62, 22.733], [7.854, 6.312, 15.923], [8.192, 0.655, 20.309], [8.098, 7.632, 20.376], [6.992, 7.483, 14.695], [6.261, 2.431, 18.971], [1.322, 1.996, 16.871], [6.92, 5.817, 20.294], [6.681, 2.344, 20.502], [4.635, 4.317, 15.508], [0.494, 9.232, 17.223], [0.356, 8.35, 15.972], [1.317, 0.989, 14.885], [10.007, 3.71, 15.748], [1.854, 1.192, 19.129], [7.09, 9.425, 19.603], [0.531, 9.367, 14.805], [5.956, 4.808, 16.137], [3.729, 5.53, 15.289], [2.396, 5.549, 16.956], [2.494, 0.128, 13.236], [2.642, 8.44, 14.098], [4.854, 3.47, 14.194], [0.57, 4.612, 16.461], [9.832, 7.582, 19.112], [6.846, 3.846, 18.659], [9.556, 7.542, 15.995]]}, "structure_after_r2SCAN": {"cell_angstrom": [10.5, 10.5, 30.0], "elements": "O O O O O Si Si O Si Si Si O Si Si O O O Si O Si Si O O Si Si Si O O O O O Si O O O O O O O O Si O O O Si O O O O O O O O Si O O O Si Si O Si Si Si O Si O Si O O O O O Hf O O O Hf O Hf O O O O O O O Hf O O O Hf Hf O O O O Hf O O O O O O Hf Hf O Hf O Hf O O Hf O O Hf Hf O O Hf O Hf O Hf O Hf O Hf O O Hf O Hf O O Hf O O O O O O O Hf Hf Lu O P O O O P O P Lu P O O O O O Lu O Lu O O O O O", "tags": "101011000000111100101101001100010011001110100001010111001011010010110110211222221212112212212221212111111112222111222112211211122212121221211211111111111111111111111111", "positions_angstrom": [[10.024, 7.453, 10.99], [6.463, 9.793, 5.435], [8.367, 5.986, 12.346], [7.145, 3.904, 5.816], [5.94, 4.771, 12.344], [9.345, 0.788, 9.202], [5.062, 9.721, 6.273], [4.737, 3.018, 6.359], [2.286, 0.317, 6.353], [1.471, 7.931, 7.622], [6.609, 5.971, 8.708], [3.157, 4.156, 8.089], [2.211, 5.606, 11.959], [9.76, 5.906, 11.481], [1.249, 8.125, 9.185], [3.239, 4.429, 12.5], [5.326, 6.929, 8.334], [5.747, 4.28, 6.551], [2.569, 6.976, 12.612], [3.699, 2.698, 7.549], [0.371, 8.701, 10.389], [4.762, 2.563, 11.422], [3.79, 0.089, 5.717], [4.708, 3.764, 12.526], [8.681, 3.822, 6.384], [6.807, 9.943, 8.702], [9.915, 9.96, 9.967], [4.137, 9.202, 11.896], [4.597, 8.189, 6.164], [6.177, 4.528, 8.102], [0.676, 4.201, 8.728], [3.794, 2.052, 10.223], [8.748, 3.639, 8.004], [8.982, 10.395, 5.496], [0.59, 5.334, 12.227], [6.928, 5.801, 10.214], [1.889, 9.407, 7.064], [8.011, 6.479, 7.988], [9.76, 2.19, 9.922], [7.712, 0.728, 9.145], [2.15, 4.283, 9.346], [4.516, 2.015, 8.768], [4.376, 2.198, 16.088], [9.978, 0.842, 7.712], [9.97, 1.032, 6.096], [5.452, 10.163, 7.812], [8.366, 7.775, 5.673], [2.446, 2.949, 10.22], [2.732, 6.909, 7.37], [1.488, 9.272, 11.408], [0.962, 0.732, 5.489], [2.898, -0.331, 15.541], [3.239, 0.554, 10.391], [2.82, 10.167, 11.64], [9.45, 2.54, 5.737], [2.49, 1.681, 7.226], [5.924, 7.297, 11.868], [7.912, 9.303, 6.014], [5.747, 8.88, 11.733], [6.339, 9.352, 10.24], [9.066, 6.73, 6.728], [6.826, 5.982, 11.796], [4.341, 6.862, 7.024], [4.889, 5.607, 6.119], [6.051, 8.331, 14.584], [9.337, 5.275, 6.046], [9.742, 3.693, 9.273], [6.323, 9.31, 13.239], [0.046, 7.358, 7.058], [2.369, 5.554, 10.309], [9.368, 4.817, 10.349], [7.828, 9.237, 7.648], [9.728, 8.528, 22.735], [7.011, 6.422, 17.46], [4.864, 1.457, 18.485], [0.341, -0.222, 22.456], [7.06, 6.778, 23.826], [5.908, 1.528, 24.266], [4.469, 1.526, 22.746], [3.1, 8.52, 24.208], [9.492, 8.59, 20.573], [0.656, 5.029, 24.271], [9.866, -0.231, 18.702], [5.909, 5.032, 24.266], [1.565, 7.182, 15.402], [9.407, 1.536, 20.547], [7.06, 3.279, 23.831], [3.099, 5.023, 24.219], [4.367, 8.418, 20.639], [0.342, 3.276, 22.459], [9.725, 1.528, 22.738], [3.165, 6.747, 20.059], [3.063, -0.223, 22.26], [5.588, 3.276, 22.45], [3.1, 1.519, 24.224], [1.42, 2.988, 19.222], [9.727, 5.028, 22.734], [3.831, 1.552, 20.688], [0.656, 1.526, 24.275], [9.724, 2.186, 16.534], [4.542, 7.844, 14.758], [1.76, 6.577, 18.441], [1.902, 8.518, 20.162], [5.836, 8.391, 17.882], [0.285, 1.604, 18.287], [0.518, 3.014, 14.587], [0.35, 4.91, 19.125], [5.59, 6.774, 22.44], [4.471, 5.024, 22.745], [3.066, 6.764, 22.26], [8.347, 1.532, 24.203], [5.648, 4.944, 18.286], [7.172, 0.412, 18.19], [4.383, 5.054, 20.578], [1.808, 6.774, 23.845], [1.807, 3.273, 23.851], [8.316, 3.278, 22.246], [4.232, -0.953, 18.191], [3.37, 0.689, 17.107], [8.316, -0.218, 22.246], [7.057, -0.221, 23.829], [9.489, 4.958, 20.645], [3.319, -0.394, 20.108], [8.347, 8.529, 24.196], [3.13, 3.434, 20.126], [8.996, 4.362, 15.447], [0.344, 8.375, 18.949], [3.064, 3.266, 22.267], [0.657, 8.526, 24.273], [4.473, 8.525, 22.737], [6.482, 8.938, 16.048], [1.809, -0.226, 23.847], [9.513, 3.373, 18.708], [0.344, 6.779, 22.451], [8.179, 3.316, 20.14], [5.908, 8.528, 24.259], [8.348, 5.032, 24.198], [1.834, 5.114, 20.47], [8.318, 6.776, 22.244], [3.738, 4.231, 18.227], [4.632, 6.764, 18.396], [5.586, -0.222, 22.444], [7.977, 6.07, 15.768], [8.341, -0.206, 20.03], [8.097, 6.791, 20.077], [6.942, 6.949, 14.433], [6.33, 1.547, 18.766], [1.624, 1.597, 16.712], [6.965, 4.985, 19.832], [6.785, 1.496, 20.281], [4.742, 3.514, 15.435], [0.523, 8.798, 16.972], [0.344, 8.136, 15.617], [1.252, 0.861, 14.721], [10.223, 3.475, 15.81], [2.025, 0.368, 18.792], [7.102, 8.615, 19.405], [0.456, 9.211, 14.533], [5.884, 4.288, 16.17], [3.569, 4.478, 15.29], [2.441, 5.549, 16.674], [2.49, 0.352, 13.051], [2.802, 8.535, 13.96], [5.119, 3.102, 13.97], [0.602, 4.417, 16.788], [9.732, 6.677, 18.683], [6.791, 2.978, 18.394], [9.551, 7.31, 15.579]]}, "run_times": ["melt and quench of 2 cells with the learned potential PET-MAD, 64 runs (168 atoms): 2,691 to 5,800 s each on 4 vCPUs (AMD EPYC, Intel Xeon).", "r²SCAN relaxation, 128 runs (168 atoms): 142 to 1,393 s each on 16 vCPUs (AMD EPYC, Intel Xeon).", "HSE06 single point, 4 runs (168 atoms): 432 to 876 s each on 16 vCPUs (AMD EPYC, Intel Xeon)."]}